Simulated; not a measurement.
{"formula": "ZrCuAl2", "space_group": "R-3m", "property": "relaxed structure and formation energy", "method": {"name": "r²SCAN", "program": "dft", "known_error": "On alloys and other crystals with few anions or none in our tests, it missed measured formation enthalpies by 0.05 eV per atom and volumes by 1.5% on average. Its competing phases and elements may have used any of our builds. Put on one zero, their energies agreed within 0.13 meV per atom in nine of ten, but about one magnetic run in fifty ended in another state."}, "notes": ["A learned potential took the relaxation's first steps, and DFT finished it. No distortion of lower symmetry was looked for, except any that an order of spins or orbitals brings, so the crystal may be unstable against one.", "The hull is built from a list of measured and predicted phases of these elements, in the same method. Most of those were relaxed by a learned potential and then loosely by DFT, which in a few left the potential's cell as it was.", "In our tests the cohesive energies of 22 transition metals missed by 0.4 eV per atom on average, and a compound carries its elements' errors in proportion.", "The states at the Fermi level are averaged over about 0.1 eV.", "A label such as Zr1 counts that element's sites, in the structure's order.", "The formation energy is relative to ω-Zr (lower in r²SCAN than its usual form), fcc Cu and fcc Al.", "Our list of phases has no other structure of this formula, so none was compared."], "structure": {"cell": {"a": 5.28, "c": 23.873}, "sites": [["Zr", "3a", 0, 0, 0], ["Zr", "6c", 0, 0, 0.1412], ["Cu", "3b", 0, 0, 0.5], ["Cu", "6c", 0, 0, 0.3342], ["Al", "18h", 0.1651, 0.8349, 0.2498]], "relaxed_in": "r²SCAN", "before_relaxation": {"source": "a calculated one from the Alexandria database", "space_group": "R-3m", "cell": {"a": 5.319, "c": 23.95}, "sites": [["Zr", "3a", 0, 0, 0], ["Zr", "6c", 0, 0, 0.1411], ["Cu", "3b", 0, 0, 0.5], ["Cu", "6c", 0, 0, 0.3343], ["Al", "18h", 0.1648, 0.8352, 0.2494]]}}, "values": {"formation_energy_eV_per_atom": -0.521, "energy_above_hull_meV_per_atom": 0, "cohesive_energy_eV_per_atom": 4.71, "band_gap_eV": 0.0, "states_at_fermi_level_per_eV_per_atom": 0.25, "unenhanced_sommerfeld_coefficient_mJ_per_K2_per_mol_of_atoms": 0.59, "density_g_per_cm3": 5.41, "volume_Å3_per_atom": 16.01, "magnetic_order": "none", "dimensions_of_bonding": 3, "is_polar": false, "nearest_neighbours_Å": {"Cu–Al": 2.5, "Zr–Al": 2.98, "Zr–Cu": 3.05}, "neighbours": {"Zr1": "6 Cu at 3.05 Å, 12 Al at 3.31 Å and 2 Zr at 3.37 Å", "Zr2": "9 Al (6 at 2.98 and 3 at 3.00 Å), 3 Cu at 3.11 Å and 4 Zr (3 at 3.28 and 1 at 3.37 Å)", "Cu1": "6 Al at 2.51 Å and 6 Zr at 3.11 Å [icosahedron]", "Cu2": "6 Al (3 at 2.50 and 3 at 2.52 Å), 3 Zr at 3.05 Å and 3 Cu at 3.05 Å", "Al": "3 Cu (1 at 2.50, 1 at 2.51 and 1 at 2.52 Å), 4 Al (2 at 2.62 and 2 at 2.66 Å) and 5 Zr (2 at 2.98, 1 at 3.00 and 2 at 3.31 Å) [icosahedron]"}, "lowest_mixture_of_other_formulas": [{"formula": "Zr2CuAl3", "space_group": "R-3m", "share_of_atoms": 0.6, "formation_energy_eV_per_atom": -0.569, "structure_is_by_analogy": true}, {"formula": "ZrCu6Al6", "space_group": "Immm", "share_of_atoms": 0.325, "formation_energy_eV_per_atom": -0.373, "structure_is_from": "Alexandria"}, {"formula": "ZrAl2", "space_group": "P6_3/mmc", "share_of_atoms": 0.075, "formation_energy_eV_per_atom": -0.607, "structure_is_from": "the Materials Project"}], "energy_above_that_mixture_meV_per_atom": -13}, "notes_on_the_results": {"notes": ["The relaxed crystal is itself among the listed phases, one from Alexandria.", "No lower state came from starting with parallel or opposed spins."]}, "run_times": {"relaxation_and_ground_state": ["The learned potential PET-MAD, first guess at the structure, which DFT may not use (12 atoms): 13 s on 4 vCPUs (AMD EPYC).", "r²SCAN single point, 7 runs (12 atoms): from 7 s (200 k-points, light settings) to 18 s (500 k-points) on 4 vCPUs (AMD EPYC), summing to 85 s.", "r²SCAN single point, 3 runs (24 atoms, spin-polarised, light settings): from 12 s (98 k-points) to 17 s (100 k-points) on 16 vCPUs (AMD EPYC), summing to 46 s.", "r²SCAN relaxation (12 atoms, 196 k-points, 6 steps): 8 s on 16 vCPUs (AMD EPYC).", "r²SCAN single point with band energies (12 atoms, 256 k-points, bands at 150 k-points): 11 s on 16 vCPUs (AMD EPYC).", "Together these used 24 vCPU-minutes."]}}